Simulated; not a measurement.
{"formula": "BaRu2Si2", "space_group": "Fddd", "property": "electric field gradients and quadrupole couplings", "method": {"name": "r²SCAN", "program": "dft", "known_error": "In our tests on 74 crystals, 83 quadrupole couplings of various elements lay typically 10% from the measured ones, and within 25% four times in five, though small ones can be far off."}, "notes": ["The gradients are for atoms at rest. Vzz is the tensor's principal value of largest size. A coupling is the size of eQVzz/h, for the isotope's tabulated quadrupole moment Q (Stone, IAEA, INDC(NDS)-0833, 2021)."], "caution": "Some of these results are doubtful; see the notes after them.", "values": {"sites": {"Ba": {"Vzz_1e21_V_per_m2": 11.4, "asymmetry": 0.68, "Vzz_axis": "along c", "isotope": "137Ba", "quadrupole_coupling_size_MHz": 65.0, "highest_NQR_line_MHz": 34.9}, "Ru": {"Vzz_1e21_V_per_m2": 7.07, "asymmetry": 0.51, "isotope": "101Ru", "quadrupole_coupling_size_MHz": 78.6, "highest_NQR_line_MHz": 22.5}, "Si": {"Vzz_1e21_V_per_m2": 4.95, "asymmetry": 0.8}}}, "structure": {"origin_choice": 2, "cell": {"a": 6.472, "b": 10.394, "c": 12.094}, "sites": [["Ba", "8a", 0.125, 0.125, 0.125], ["Ru", "16g", 0.125, 0.125, 0.4988], ["Si", "16f", 0.125, 0.4511, 0.125]], "relaxed_in": "r²SCAN", "starting_structure": "a calculated one from the Alexandria database"}, "ground_state": {"method": "r²SCAN", "program": "dft", "energy_above_hull_meV_per_atom": 0, "magnetic_order": "none"}, "notes_on_the_results": {"notes": ["At Ru and Si, a coarser mesh of k-points may change the gradient by up to a quarter, or by 0.04 × 10²¹ V/m² where it is small."]}, "run_times": {"this_property": ["r²SCAN single point with electric field gradients, 2 runs (10 atoms): 10 s (1,024 k-points) and 23 s (2,048 k-points) on 16 vCPUs (AMD EPYC)."]}}